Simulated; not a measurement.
{"formula": "Y2Te3", "space_group": "R-3m", "property": "doping limits", "method": {"name": "r²SCAN+rVV10 supercells of the charged native defects, at one k-point, corrected for their size, and set against HSE06's band edges", "program": "VASP 6.6.1, with our DFT code for the band edges and the permittivity, and pydefect 0.10.1 for the correction", "known_error": "Where two crystals' limits differed by 0.75 eV or more, the one with the lower value had reached the higher measured carrier density in 26 of 26 p-type pairs, mostly against three oxides, and 36 of 47 n-type ones, and in wide gaps the limits can be too hopeful by 0.7 eV or more."}, "notes": ["The limits are from vacancies of Y and Te; interstitial Y and Te; the antisites Te on Y and Y on Te. Net charges are in brackets, with any spin. With its electrons paired, each is taken at its usual charges, or, if it has none, at growing charges of both signs, up to one that is too great for it, and beyond 4 only as far as its ions' full charges lead. Unpaired electrons are tried where one of those states has a level for them. A listed state needn't be the defect's stable one anywhere in the gap, and at a high charge may include carriers that the host traps beside it. The supercell has 50 atoms, and its images lie 11.5 Å apart. There, at one mean-value k-point, away from Γ, VASP relaxed 59 defect structures with PBEsol, and then, with r²SCAN+rVV10, each defect's best at each charge that it held. A relaxation stops, often at its first step in the second functional, once it is predicted to gain under 4 meV more in the first or 8 meV in the second, and that gain is counted. One that runs out of steps may have up to 50 meV left. The size correction (after Kumagai and Oba) uses a static permittivity of 7.7 to 17.2 by axis.", "A limit is the Fermi level at which the first of these native defects costs nothing, and says nothing of whether a dopant dissolves or is shallow.", "The remaining notes are on the crystal's structure and ground state.", "The gap in r²SCAN+rVV10 is typically 20 to 30% too narrow, by our tests.", "With spin–orbit coupling a gap in r²SCAN+rVV10 is usually too narrow, so it needn't be nearer the real one than the gap without."], "caution": "The crystal's structure or ground state is in some doubt; see the notes after the results.", "structure": {"cell": {"a": 4.365, "c": 31.413}, "sites": [["Y", "6c", 0, 0, 0.3969], ["Te", "3a", 0, 0, 0], ["Te", "6c", 0, 0, 0.2196]], "relaxed_in": "r²SCAN+rVV10", "starting_structure": "a calculated one from the Alexandria database"}, "values": {"host_band_gap_eV": 1.51, "p_type_limit_above_valence_band_eV": 0.4, "n_type_limit_below_conduction_band_eV": -0.14, "growth_for_these_limits": "the best for each doping"}, "ground_state": {"method": "r²SCAN+rVV10", "program": "our DFT code", "energy_above_hull_meV_per_atom": 74, "magnetic_order": "none"}, "notes_on_the_results": {"notes": ["Aligned by the mean electrostatic potential, HSE06's valence-band top lies 0.20 eV below r²SCAN+rVV10's, and its conduction-band bottom 0.10 eV above r²SCAN+rVV10's, whose gap is 1.22 eV with the supercell's settings. These values leave out spin–orbit coupling, which narrows the ground state's gap by 0.21 eV. The chemical potentials are bounded by the crystal's competing phases, calculated in our DFT code with r²SCAN+rVV10 at 0 K. Any lower form of its own formula is ignored.", "p-type limit: 0.40 eV, counted from the valence-band top into the gap. With the Fermi level there, interstitial Y (3+) costs nothing. This is in the growth that favours p-type doping most, with chemical potentials, counted from the elements at 0 K, of −3.55 eV for Y and −0.32 eV for Te, in equilibrium with solid YTe₂ from Alexandria. The limit depends on how stable solid YTe₂ really is, for which only a predicted structure was used.", "In that growth, with the Fermi level at the valence-band top, the formation energies, in the order in which the donors would pin it, are −1.21 eV for interstitial Y (3+), −0.60 eV for interstitial Y (2+, spin 1/2), 0.51 eV for Te on Y (+), 2.71 eV for Y on Te (4+, spin 1/2), 3.44 eV for Y on Te (5+), 1.47 eV for the Te vacancy (2+), 2.82 eV for Y on Te (3+), 3.76 eV for Y on Te (2+, spin 1/2), 2.15 eV for the Te vacancy (+, spin 1/2) and 4.93 eV for Y on Te (+). Where a defect costs more at a greater charge, by these energies it never takes that charge with the Fermi level in the gap. Interstitial Y (3+) has 6 Te at 3.04 Å and 2 Y at 3.59 Å.", "n-type limit: −0.14 eV, counted from the conduction-band bottom into the gap, and so inside the band. Only with the Fermi level there would the Y vacancy (3−) cost nothing. By HSE06's edges that is too near the edge to tell whether n-type doping is hindered. This is in the growth that favours n-type doping most, with chemical potentials, counted from the elements at 0 K, of −3.10 eV for Y and −0.62 eV for Te, in equilibrium with solid Y₃Te₄ (structure by analogy). The limit depends on how stable solid Y₃Te₄ really is, for which only a predicted structure was used.", "In that growth, with the Fermi level at the conduction-band bottom, the formation energies, in the order in which the acceptors would pin it, are 0.43 eV for the Y vacancy (3−), 1.03 eV for the Y vacancy (2−, spin 1/2), 1.69 eV for Te on Y (3−), 1.56 eV for Te on Y (2−, spin 1/2), 2.39 eV for interstitial Te (2−), 1.39 eV for Te on Y (−), 6.39 eV for Y on Te (3−), 5.79 eV for Y on Te (2−, spin 1/2) and 5.58 eV for Y on Te (−). Where a defect costs more at a greater charge, by these energies it never takes that charge with the Fermi level in the gap. Around the Y vacancy (3−), its 6 nearest Te (at first 2.97 to 3.22 Å away) move by under 0.05 Å on average.", "Te on Y (3+) and Te on Y (2+) are left out, since each doesn't hold that charge here, and takes electrons from the valence band or from distant atoms. The Te vacancy (2−), the Te vacancy (−), interstitial Te (−), Te on Y (5−) and Te on Y (4−) are left out, since each doesn't hold that charge here, and gives electrons to the conduction band or to distant atoms. Whether a defect holds a charge was tested only in PBEsol or r²SCAN, so a state that is left out might be held with the Fermi level between r²SCAN's band edge and HSE06's. The n-type limit lies beyond r²SCAN's own band edge, so such a state could pin the Fermi level sooner. A hole or an electron in a wide orbital that is made of a band's own states is taken to move with that band's edge from r²SCAN to HSE06. The formation energies above include that change, which is 0.20 eV for Y on Te (+), 0.10 eV for Y on Te (2+, spin 1/2), 0.40 eV for Y on Te (−), 0.59 eV for Y on Te (3−) and 0.40 eV for Y on Te (2−, spin 1/2).", "The remaining notes are on the crystal's structure and ground state.", "The crystal lies 74 meV per atom above another structure of this formula, one from the Materials Project in space group Fddd."]}, "run_times": {"this_property": ["Our DFT code, r²SCAN single point, 2 runs (5 atoms): 5 s (64 k-points) and 9 s (338 k-points) on 4 vCPUs (Intel Xeon).", "Our DFT code, r²SCAN single point with band energies, 4 runs (5 atoms): from 7 s (64 k-points, bands at 19 k-points) to 9 s (64 k-points, bands at 49 k-points) on 4 vCPUs (Intel Xeon), summing to 31 s.", "Our DFT code, HSE06 single point with band energies (5 atoms, 100 k-points, bands at 4 k-points): 80 s on 16 vCPUs (Intel Xeon).", "Our DFT code, r²SCAN DFPT Γ-point phonons, permittivity and Born charges with their ground state (5 atoms, 100 k-points, 500-point k-mesh for the density and further k-points of its own for the field's response): 71 s on 16 vCPUs (Intel Xeon).", "pydefect, finite-size charge corrections, 82 runs: 1 to 4 s each on 4 vCPUs, summing to 3.0 min.", "Its runs, timed or not, include those on the perfect crystal, and any on an element, but not those behind its hull of competing phases."]}}